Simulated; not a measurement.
{"formula": "CdZnTeSe", "space_group": "Cc", "property": "surface energy and band edges", "of": {"face": "(0 1 0)", "termination": "CdTe, with ZnSe at 0.21 Å beneath it as cut"}, "method": {"name": "r²SCAN+rVV10 on a slab, with HSE06 for the band edges that are marked so", "program": "dft", "known_error": "In our tests on ten faces, ionisation energies were on average 0.4 eV off in HSE06 and 0.8 in r²SCAN, and up to 1.1 and 1.7 too low (MgO), and seven faces' affinities 0.3 and 0.4 eV off on average, and up to 0.9 and 1.2; the surface energy is untested."}, "notes": ["The cut breaks 3.8 Cd–Se (2.65 Å) and 3.8 Zn–Te (2.63 Å) bonds per nm², for the two new faces together.", "The slab is bare and stoichiometric. A learned potential (PET-OMat) chose its cut and starting positions, from which r²SCAN+rVV10 relaxed it, with its middle held. A reconstruction may have been missed.", "The remaining notes are on the crystal's structure and ground state.", "The gap in r²SCAN+rVV10 is typically 20 to 30% too narrow, by our tests.", "With spin–orbit coupling a gap in r²SCAN+rVV10 is usually too narrow, so it needn't be nearer the real one than the gap without."], "structure": {"cell": {"a": 8.637, "b": 8.634, "c": 7.363, "beta": 125.16}, "sites": [["Cd", "4a", 0, 0.1352, 0], ["Zn", "4a", 0.023, 0.3875, 0.4997], ["Te", "4a", 0.1517, 0.1377, 0.7501], ["Se", "4a", 0.1255, 0.3885, 0.2497]], "relaxed_in": "r²SCAN+rVV10", "starting_structure": "a calculated one from the Open Quantum Materials Database", "slab": {"atoms": 40, "thickness_A": 21.6, "surface_cell": {"a": 7.36, "b": 7.45, "gamma": 108.7}}}, "values": {"surface_energy_J_per_m2": 0.44, "ionisation_energy_eV": 5.61, "electron_affinity_eV": 4.3, "ionisation_energy_hse06_eV": 5.87, "electron_affinity_hse06_eV": 4.09, "gap_at_face_eV": 1.3, "tensile_surface_stress_averaged_over_directions_N_per_m": 0.4, "outer_atoms_move_out_from_slab_middle_A": {"Cd": -0.55, "Te": 0.25}}, "ground_state": {"method": "r²SCAN+rVV10", "program": "dft", "energy_above_hull_meV_per_atom": 35, "magnetic_order": "none"}, "notes_on_the_results": {"notes": ["The values leave out spin–orbit coupling, which takes the crystal's gap from 1.30 to 1.14 eV, and can move both band edges.", "Another cut of this face gives 0.45 J/m²."]}, "run_times": {"this_property": ["The learned potential PET-OMat, first guess at the structure, which DFT may not use (8 atoms): 8 s on 4 vCPUs (AMD EPYC).", "The learned potential PET-OMat, screening and relaxations of candidate slabs, 3 runs (at most 128 atoms): from 46 s (1 face) to 3.7 min (14 faces) on 16 vCPUs, summing to 5.3 min.", "r²SCAN+rVV10 relaxation in a fixed cell, 8 runs (9 k-points, cell with vacuum): from 30 s (24 atoms, 4 steps) to 73 s (32 atoms, 5 steps) on 16 vCPUs, summing to 7.0 min.", "r²SCAN+rVV10 single point, 9 runs: from 10 s (8 atoms, 54 k-points) to 56 s (24 atoms, 9 k-points, cell with vacuum) on 4 vCPUs (Intel Xeon), summing to 4.6 min.", "r²SCAN+rVV10 single point, 8 runs (cell with vacuum): from 11 s (24 atoms, 9 k-points) to 64 s (40 atoms, 9 k-points) on 16 vCPUs, summing to 5.9 min.", "r²SCAN+rVV10 single point with band energies, 4 runs (bands at 20 k-points, cell with vacuum): from 98 s to 2.2 min (both of those: 40 atoms, 9 k-points) on 16 vCPUs (Intel Xeon), summing to 7.8 min.", "r²SCAN+rVV10 single point with band energies, 2 runs (8 atoms, bands at 1 k-point): 10 s (32 k-points) and 16 s (75 k-points) on 4 vCPUs (Intel Xeon).", "HSE06 single point (8 atoms, 75 k-points): 13 s on 16 vCPUs (AMD EPYC).", "HSE06 single point, 4 runs (24 atoms, 4 k-points, cell with vacuum): 27 s to 1.7 min each on 16 vCPUs, summing to 4.1 min.", "Together these used 8.4 vCPU-hours.", "These runs were for 4 cuts of its faces together."]}}